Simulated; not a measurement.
{"formula": "Cs3As", "space_group": "P6_3cm", "property": "relaxed structure and ground state", "method": {"name": "revPBE+D3", "program": "dft", "in_general": "The crystal is relaxed with density functional theory in a plane-wave PAW code, using revPBE+D3, with spin. That is revPBE, a GGA functional, with the D3(BJ) correction for dispersion forces. DFT starts from a learned potential's guess (PET-MAD or PET-OMat) where that lies near the starting structure, and from the starting structure too where the guess goes far. A few collinear magnetic orders are tried wherever a moment survives, and the relaxation keeps the starting symmetry unless such an order lowers it. All this is at 0 K, for perfectly ordered crystals, without zero-point energy, spin–orbit coupling or a Hubbard U."}, "values": {"volume_Å3_per_atom": 48.15, "density_g_per_cm3": 4.08, "formation_energy_eV_per_atom": -0.241, "band_gap_eV": 0.15, "least_direct_gap_eV": 0.2, "magnetic_order": "none"}, "structure": {"cell": {"a": 10.888, "c": 11.256}, "sites": [["Cs", "2a", 0, 0, 0], ["Cs", "4b", "1/3", "2/3", 0.1346], ["Cs", "6c", 0.2859, 0, 0.2467], ["Cs", "6c", 0.3746, 0, 0.9136], ["As", "6c", 0.3268, 0, 0.5799]], "relaxed_in": "revPBE+D3", "starting_structure": "a measured one from the Crystallography Open Database", "before_relaxation": {"space_group": "P6_3cm", "cell": {"a": 10.783, "c": 11.147}, "sites": [["Cs", "2a", 0, 0, 0], ["Cs", "4b", "1/3", "2/3", 0.1258], ["Cs", "6c", 0.2957, 0, 0.2427], ["Cs", "6c", 0.3669, 0, 0.9112], ["As", "6c", 0.3284, 0, 0.5773]]}}, "measured": ["Measured at an unlisted temperature: a = 10.783 Å and c = 11.147 Å (Hirt and Deiseroth, Zeitschrift für Kristallographie - New Crystal Structures 218, 6, 2003; COD 8100296). The relaxed volume is 3.0% larger. In the measured cell, the relaxed fractional coordinates put every atom within 0.11 Å of its measured place."], "notes_on_the_results": {"notes": ["Relaxed Cs₃As: space group P6_3cm, 24 atoms in the primitive cell, 48.15 Å³ per atom, 4.08 g/cm³", "Neighbours: Cs1 has 3 As at 3.67 Å [CsAs₃, with angles of 114°]. Cs2 has 3 As at 3.72 Å [CsAs₃, with angles of 117°]. Cs3 has 3 As (1 at 3.78 and 2 at 3.85 Å) [CsAs₃, with angles of 106 and 122°; 1 more As at 4.62 Å]. Cs4 has 4 As (1 at 3.75, 1 at 3.79 and 2 at 4.28 Å) and 7 Cs at 3.87 to 4.23 Å [CsAs₄ tetrahedron, uneven bonds, angles 92 to 128°]. As has 10 Cs at 3.67 to 4.28 Å.", "Formation energy: −0.241 eV per atom, from bcc Cs (space group Im-3m) and grey As (space group R-3m).", "Magnetism: no moments survive from a start with parallel spins.", "Band gap (revPBE+D3): 0.15 eV, indirect, from M to Γ. The least direct gap is 0.20 eV, at Γ."]}, "run_times": {"this_calculation": ["revPBE+D3 single point, 3 runs (24 atoms): from 19 s (3×3×3 k-mesh, light settings) to 54 s (18 k-points, spin-polarised) on 4 vCPUs (AMD EPYC), summing to 1.9 min.", "revPBE+D3 relaxation, 2 runs (24 atoms): 26 s (4×4×4 k-mesh, 2 steps) and 77 s (3×3×3 k-mesh, 6 steps) on 16 vCPUs (Intel Xeon).", "revPBE+D3 single point with band energies, 2 runs (24 atoms, 3×3×3 k-mesh): 41 s (bands at 28 k-points) and 3.0 min (bands at 39 k-points) on 16 vCPUs (Intel Xeon).", "s-dftd3, D3 dispersion energies at several volumes (24 atoms): 1 s on 4 vCPUs (AMD EPYC).", "Together these used 94 vCPU-minutes."]}}